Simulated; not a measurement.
{"formula": "ZrS3", "space_group": "P2_1/m", "property": "effective masses", "method": {"name": "r²SCAN+rVV10 without spin–orbit coupling or phonons, as the bare bands' conductivity masses, averaged over each edge's carriers at 300 K", "program": "The DFT code and BoltzTraP2 26.3.1", "known_error": "In our tests against HSE06 with spin–orbit coupling, r²SCAN's mean masses were 8% off for the electrons of 12 semiconductors and 13% off for the holes of nine, which were mostly too light."}, "notes": ["The layers lie in the ab plane.", "A carrier's mass is the harmonic mean over directions.", "The distance to the next band is the least at one k-point, among the states within 0.1 eV of the edge.", "Coordinates of k are in the reciprocal axes of the conventional cell.", "The remaining notes are on the crystal's structure and ground state.", "The gap in r²SCAN+rVV10 is typically 20 to 30% too narrow, by our tests."], "structure": {"cell": {"a": 5.147, "b": 3.637, "c": 9.014, "beta": 97.38}, "sites": [["Zr", "2e", 0.2153, 0.25, 0.3453], ["S", "2e", 0.0274, 0.25, 0.8284], ["S", "2e", 0.626, 0.25, 0.8316], ["S", "2e", 0.7375, 0.25, 0.4456]], "relaxed_in": "r²SCAN+rVV10", "starting_structure": "a calculated one from the Materials Project"}, "values": {"electron_mass_mₑ": 0.83, "electron_masses_by_direction_mₑ": {"along b": 0.38, "at 4° from a": 1.2, "at 4° from the normal to the ab plane": 6.6}, "electron_mass_within_layers_mₑ": 0.58, "electron_density_of_states_mass_mₑ": 1.3, "effective_density_of_conduction_states_at_300_K_per_cm3": 3.7e+19, "conduction_bottom_at": "zone-boundary point k = (0, 0, 0.5)", "distance_to_the_next_conduction_band_eV": 0.4, "hole_mass_mₑ": 0.99, "hole_masses_by_direction_mₑ": {"along b": 0.46, "along a": 1.8, "normal to the ab plane": 3.6}, "hole_mass_within_layers_mₑ": 0.73, "hole_density_of_states_mass_mₑ": 2.2, "effective_density_of_valence_states_at_300_K_per_cm3": 8.2e+19, "valence_top_at": "near k = (0.22, 0, −0.02)", "distance_to_the_next_valence_band_eV": 0.0}, "measured": ["Measured: hole mass 0.87 m_e (along b, nano-ARPES).", "Measured: hole mass 0.49 m_e (along a, nano-ARPES)."], "ground_state": {"method": "r²SCAN+rVV10", "program": "dft", "energy_above_hull_meV_per_atom": 0, "magnetic_order": "none"}, "run_times": {"this_property": ["r²SCAN+rVV10 single point with band energies, 5 runs (8 atoms, 60 k-points): from 5 s (bands at 267 k-points) to 9 s (bands at 247 k-points) on 16 vCPUs, summing to 35 s.", "r²SCAN+rVV10 single point with band energies (8 atoms, 60 k-points, bands at 1 k-point): 3 s on 4 vCPUs (AMD EPYC).", "BoltzTraP2, band interpolation and Boltzmann transport (8 atoms, 8 bands, 581 irreducible k-points): 7 s on 4 vCPUs (AMD EPYC).", "Together these used 10 vCPU-minutes."]}}